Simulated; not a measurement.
{"formula": "Pt2Cu2ZnGa2", "space_group": "C2/m", "property": "orbital make-up of the electronic states", "method": {"name": "r²SCAN, with Löwdin's projections of the states", "program": "our DFT code", "known_error": "In our tests on 61 crystals, our DFT code and VASP agreed within 0.05 eV on a centre and 1 point on a share nine times in ten, but another choice of orbitals often changes a share by 10 to 60% of itself, and typically moves a centre by 0.1 eV, or by 0.3 for an early metal's d and 0.7 for a metal's p."}, "notes": ["Our DFT code projects the states on free atoms' orbitals, made orthogonal by Löwdin's method, and our own script averages over energy, so counts and shares are approximate.", "A shell's centre is the mean energy of the middle 80% of its filled states, over all its element's atoms, and its marks are the means around their 10% and 90% points. Its count includes its share of the bonds, so a formally empty shell has one too.", "In our tests against measurement (in arXiv:1505.05245 and arXiv:2007.11150), r²SCAN put the d states of Zn and Cd 1.6 to 3.2 eV too high.", "Energies are from the Fermi level, and states are counted down to −12 eV, or −17 for Zn 3d, Ga 4s and Ga 4p. A shell may have gaps between its marks, so its centre is a mean and needn't be a level. Weight in a distant band can pull a mark far out, and the centre too.", "Densities of states are of both spins, and are converged to about 5%, except beside narrow peaks and in dips. Those at the Fermi level are averaged over about 0.1 eV, so beside a steep edge they take in its tail.", "The rest of the states lies in shells that aren't named, such as most elements' outer s, or in no orbital, as between the atoms. Most metals' empty p shells aren't projected on, so their neighbours' counts and shares take in part of that weight.", "These states are calculated without spin–orbit coupling, which would split Pt 5d."], "values": {"filled_shells": {"Pt 5d": {"electrons_per_atom": 9.1, "centre_eV": -3.87, "lower_mark_eV": -6.2, "upper_mark_eV": -1.9}, "Cu 3d": {"electrons_per_atom": 9.7, "centre_eV": -3.24, "lower_mark_eV": -4.6, "upper_mark_eV": -2.1}, "Zn 3d": {"electrons_per_atom": 10.0, "centre_eV": -7.84, "lower_mark_eV": -8.2, "upper_mark_eV": -6.7}, "Ga 4s": {"electrons_per_atom": 1.3, "centre_eV": -7.36, "lower_mark_eV": -10.3, "upper_mark_eV": -1.4}, "Ga 4p": {"electrons_per_atom": 2.6, "centre_eV": -4.54, "lower_mark_eV": -8.4, "upper_mark_eV": -0.9}}, "states_at_the_fermi_level_per_eV_per_atom": 0.21, "mean_states_per_eV_per_atom_in_ranges_from_the_fermi_level": {"−1.5 to 0 eV": 0.32, "−0.3 to 0 eV": 0.22, "0 to 0.3 eV": 0.23, "0 to 1.5 eV": 0.26}, "shares_at_the_fermi_level_percent": {"Ga 4p": 36, "Pt 5d": 22, "Cu 3d": 10, "Ga 4s": 8, "Zn 3d": 1, "the rest": 22}, "states_at_the_fermi_level_per_eV_per_atom_of_its_element": {"Pt 5d": 0.16, "Cu 3d": 0.076, "Zn 3d": 0.01, "Ga 4s": 0.061, "Ga 4p": 0.26}}, "structure": {"cell": {"a": 7.96, "b": 3.857, "c": 6.4, "beta": 100.98}, "sites": [["Pt", "4i", 0.283, 0, 0.841], ["Cu", "4i", 0.1367, 0, 0.4239], ["Zn", "2a", 0, 0, 0], ["Ga", "4i", 0.4224, 0, 0.2853]], "relaxed_in": "r²SCAN", "starting_structure": "a calculated one from the Alexandria database"}, "ground_state": {"method": "r²SCAN", "program": "our DFT code", "energy_above_hull_meV_per_atom": 62, "magnetic_order": "none"}, "notes_on_the_results": {"notes": ["Within 1.5 eV of the Fermi level the density of states, per eV and atom and averaged over about 0.1 eV, is highest (0.61) at the lower end of that range. Within 1.5 eV of the Fermi level it is lowest (0.21) at the Fermi level."]}, "run_times": {"this_property": ["Our DFT code, r²SCAN single point with density of states (7 atoms, 600 k-points, 3,971-point k-mesh for the density of states): 28 s on 16 vCPUs (AMD EPYC)."]}}